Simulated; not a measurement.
{"formula": "K2Cu(SO4)2·6H2O", "space_group": "P2_1/c", "property": "magnetic ground state among collinear orders", "method": {"name": "r²SCAN", "program": "dft", "known_error": "On insulators without a U in our tests, it told rightly whether a magnet has a net moment or is an antiferromagnet in 124 of 135, missed measured ordered moments by 0.4 μB on average, and gave an order to 9 of 22 that really have none. Its competing phases and elements may have used any of our builds. Put on one zero, their energies agreed within 0.13 meV per atom in nine of ten, but about one magnetic run in fifty ended in another state."}, "notes": ["The moments are spins alone, and a site's is that within a sphere whose radius is about 0.4 of its atom's shortest bond.", "This is the lowest state found from seven collinear starts."], "caution": "Some of these results are doubtful; see the notes after them.", "values": {"magnetic_order": "ferromagnetic", "kind_of_order_is_decided_in_this_method": false, "net_moment_μB_per_formula_unit": 1.0, "magnetisation_T": 0.036, "site_moments_μB": {"Cu": 0.75}}, "structure": {"cell": {"a": 6.14, "b": 12.02, "c": 9.034, "beta": 104.18}, "sites": [["K", "4e", 0.3425, 0.1542, 0.6206], ["Cu", "2a", 0, 0, 0], ["H", "4e", -0.0019, 0.1961, 0.8335], ["H", "4e", 0.0763, 0.604, 0.7895], ["H", "4e", 0.0836, 0.1221, 0.2397], ["H", "4e", 0.3148, 0.0868, 0.2037], ["H", "4e", 0.3183, 0.6417, 0.534], ["H", "4e", 0.3283, 0.5585, 0.3997], ["S", "4e", 0.2823, 0.6335, 0.1023], ["O", "4e", 0.0375, 0.1219, 0.8044], ["O", "4e", 0.055, 0.6642, 0.1193], ["O", "4e", 0.1602, 0.112, 0.1571], ["O", "4e", 0.2654, 0.5714, 0.9594], ["O", "4e", 0.2886, 0.564, 0.499], ["O", "4e", 0.3972, 0.5617, 0.2328], ["O", "4e", 0.4196, 0.7355, 0.1039]], "relaxed_in": "r²SCAN", "starting_structure": "a measured one from the Crystallography Open Database"}, "ground_state": {"method": "r²SCAN", "program": "dft", "energy_above_hull_meV_per_atom": 0}, "notes_on_the_results": {"notes": ["The lowest orders that were compared lie within 1 meV per magnetic atom of each other, so in this method the crystal would order only below about 10 K, if at all, unless other pairs of spins couple more strongly.", "The magnetic order is undecided, since the lowest states are too close to rank with confidence. One of them has opposed spins and no net moment, and the values are for another.", "Without a U, the gap in r²SCAN of a compound with moments on an open d shell can be several times too narrow."]}}